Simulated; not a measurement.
{"series": "MoOI3* → MoOI2* + I*, on the clean faces of conductors", "what_changes": "the face", "about": "These values are gathered from the members' own records, and the series may have further members that aren't given here. A pair of members is compared in the methods that have both. The methods disagree on it if two put it in opposite orders, each by more than any stated margin, and it's otherwise too close to tell if one is within that margin. Signs are counted likewise. A percentage is null where the mean size is within the margin. Agreement between methods doesn't show that they're right.", "quantities": [{"quantity": "the reaction's energy, in eV", "methods_and_checks": ["Plane-wave PAW DFT. rev-vdW-DF2 made the structures and vibrations, from starts that learned potentials proposed, and r²SCAN+rVV10, optB88-vdW and RPBE are single points on those structures. optB88-vdW is close kin to rev-vdW-DF2, so their agreement shows little, and RPBE has no dispersion, so it binds large fragments too weakly. A star marks what is adsorbed. Each fragment is alone in its cell on a clean face, where a film that grows is crowded and rough. Energies are electronic, with no zero-point energy unless they say so. Against 9 binding energies of H, O and small molecules on Ru, Rh and Ir, derived from measurements, the mean absolute error was 0.33 eV (29% of the mean size) in rev-vdW-DF2, 0.49 (43%) in r²SCAN+rVV10, 0.33 (29%) in optB88-vdW and 0.29 (25%) in RPBE. In rev-vdW-DF2, all of them were too strong. RPBE's error is mostly that of NH₃ and two alkanes, which it binds too weakly or not at all. In rev-vdW-DF2, 7 differences between them of over 0.2 eV (0.61 on average) were 25% off, and 100% had the right sign. So rev-vdW-DF2 missed our pass mark (0.2 eV and 25%, with differences under 50% off and 85% right in sign). Trends between faces are barely tested. No measured case had a halogen, a precursor or a large ligand, or was on Mo or a compound. In all 26 whole reactions that were checked against tabulated enthalpies (of metal halides, carbonyls and RuO₄), all four methods put the way from the gaseous precursor to the film too far uphill, by a mean 1.6 to 1.9 eV a molecule (47% to 57% of the mean size). Their spread doesn't show this error, and how it's shared among the steps is unknown."], "members": [{"member": "Mo(110)", "rev-vdW-DF2": -0.24, "r²SCAN+rVV10": -0.24, "optB88-vdW": -0.25, "RPBE": -0.32}, {"member": "Mo(321)", "note": "MoOI3* has a pose 0.42 eV lower in rev-vdW-DF2 that counts as broken, though its Mo–I distance is only 3.63 Å, so its energy depends on where a bond is taken to end. MoOI2* is 0.18 eV higher in rev-vdW-DF2 in the lowest pose found with no bond past the usual limit.", "rev-vdW-DF2": -0.93, "r²SCAN+rVV10": -1.02, "optB88-vdW": -0.85, "RPBE": -1.04}, {"member": "Mo₃Si(110)", "rev-vdW-DF2": -0.27, "r²SCAN+rVV10": -0.24, "optB88-vdW": -0.24, "RPBE": -0.47}, {"member": "Mo₅Si₃(110)", "rev-vdW-DF2": -1.02, "r²SCAN+rVV10": -1.11, "optB88-vdW": -0.99, "RPBE": -0.86}, {"member": "hexagonal MoSi₂(10-11)", "note": "MoOI3* moves an atom of the slab by 0.77 Å, so it doesn't simply lie on the face as that was cut. I* moves an atom of the slab by 0.85 Å, so it doesn't simply lie on the face as that was cut.", "rev-vdW-DF2": -0.85, "r²SCAN+rVV10": -0.9, "optB88-vdW": -0.87, "RPBE": -0.87}, {"member": "tetragonal MoSi₂(110)", "rev-vdW-DF2": 0.13, "r²SCAN+rVV10": 0.08, "optB88-vdW": 0.03, "RPBE": 0.14}, {"member": "tetragonal MoSi₂(112)", "rev-vdW-DF2": -0.46, "r²SCAN+rVV10": -0.53, "optB88-vdW": -0.46, "RPBE": -0.67}], "agreement": {"margin": 0.05, "all methods but RPBE": {"on_each_member's_sign": {"agree": 6, "disagree": 0, "too_close_to_tell": 1}, "on_each_pair's_order": {"agree": 19, "disagree": 0, "too_close_to_tell": 2}}, "all methods": {"on_each_member's_sign": {"agree": 6, "disagree": 0, "too_close_to_tell": 1}, "on_each_pair's_order": {"agree": 17, "disagree": 1, "too_close_to_tell": 3}}, "r²SCAN+rVV10 against rev-vdW-DF2": {"on_each_member's_sign": {"agree": 7, "disagree": 0}, "on_each_pair's_order": {"agree": 20, "disagree": 0, "too_close_to_tell": 1}, "mean_difference": -0.0457, "mean_absolute_difference_as_percent_of_the_mean_size": 9.7, "mean_absolute_difference_in_changes_between_members_as_percent_of_their_mean_size": 10.4}, "optB88-vdW against rev-vdW-DF2": {"on_each_member's_sign": {"agree": 6, "disagree": 0, "too_close_to_tell": 1}, "on_each_pair's_order": {"agree": 19, "disagree": 0, "too_close_to_tell": 2}, "mean_difference": 0.00143, "mean_absolute_difference_as_percent_of_the_mean_size": 6.9, "mean_absolute_difference_in_changes_between_members_as_percent_of_their_mean_size": 12.6}, "RPBE against rev-vdW-DF2": {"on_each_member's_sign": {"agree": 7, "disagree": 0}, "on_each_pair's_order": {"agree": 18, "disagree": 1, "too_close_to_tell": 2}, "mean_difference": -0.0643, "mean_absolute_difference_as_percent_of_the_mean_size": 20.3, "mean_absolute_difference_in_changes_between_members_as_percent_of_their_mean_size": 29.9}}}, {"quantity": "the barrier, as the rise from the reactants to the highest of them, the top and the products, in eV", "methods_and_checks": ["Plane-wave PAW DFT. rev-vdW-DF2 made the structures and vibrations, from starts that learned potentials proposed, and r²SCAN+rVV10, optB88-vdW and RPBE are single points on those structures. optB88-vdW is close kin to rev-vdW-DF2, so their agreement shows little, and RPBE has no dispersion, so it binds large fragments too weakly. A star marks what is adsorbed. Each fragment is alone in its cell on a clean face, where a film that grows is crowded and rough. Energies are electronic, with no zero-point energy unless they say so. Against 15 barriers of small molecules on Ru, Rh, Ir and NiAl, derived from measurements (three are those of functionals that match molecular beams, one of them RPBE), the mean absolute error was 0.41 eV (46% of the mean size) in rev-vdW-DF2, 0.50 (55%) in r²SCAN+rVV10, 0.35 (39%) in optB88-vdW and 0.16 (18%) in RPBE. On average rev-vdW-DF2 put the 7 from the gas 0.56 eV (77%) too low, the 5 splittings on the surface 0.29 eV (31%) too low and the 3 recombinations 0.28 eV (22%) too high. In rev-vdW-DF2, 29 differences between them of over 0.2 eV (0.87 on average) were 58% off, and 86% had the right sign. So rev-vdW-DF2 missed our pass mark (0.2 eV and 25%, with differences under 50% off and 85% right in sign). RPBE met it. Trends between faces are barely tested. No measured case had a halogen, a precursor or a large ligand, or was on Mo or a silicide. In all 26 whole reactions that were checked against tabulated enthalpies (of metal halides, carbonyls and RuO₄), all four methods put the way from the gaseous precursor to the film too far uphill, by a mean 1.6 to 1.9 eV a molecule (47% to 57% of the mean size). Their spread doesn't show this error, and how it's shared among the steps is unknown."], "members": [{"member": "Mo(110)", "rev-vdW-DF2": 0.21, "r²SCAN+rVV10": 0.27, "optB88-vdW": 0.19, "RPBE": 0.15}, {"member": "Mo(321)", "note": "MoOI3* has a pose 0.42 eV lower in rev-vdW-DF2 that counts as broken, though its Mo–I distance is only 3.63 Å, so its energy depends on where a bond is taken to end. MoOI2* is 0.18 eV higher in rev-vdW-DF2 in the lowest pose found with no bond past the usual limit. ", "rev-vdW-DF2": 0.03, "r²SCAN+rVV10": 0.03, "optB88-vdW": 0.05, "RPBE": 0.03}, {"member": "Mo₃Si(110)", "rev-vdW-DF2": 0.23, "r²SCAN+rVV10": 0.29, "optB88-vdW": 0.19, "RPBE": 0.0}, {"member": "Mo₅Si₃(110)", "rev-vdW-DF2": 0.29, "r²SCAN+rVV10": 0.28, "optB88-vdW": 0.24, "RPBE": 0.25}, {"member": "hexagonal MoSi₂(10-11)", "note": "MoOI3* moves an atom of the slab by 0.77 Å, so it doesn't simply lie on the face as that was cut. I* moves an atom of the slab by 0.85 Å, so it doesn't simply lie on the face as that was cut.", "rev-vdW-DF2": 0.01, "r²SCAN+rVV10": 0.03, "optB88-vdW": 0.01, "RPBE": 0.0}, {"member": "tetragonal MoSi₂(110)", "rev-vdW-DF2": 0.31, "r²SCAN+rVV10": 0.17, "optB88-vdW": 0.25, "RPBE": 0.21}, {"member": "tetragonal MoSi₂(112)", "note": "On a rigid slab the saddle has no imaginary mode, so its lowest one is left out of the rates. ", "rev-vdW-DF2": 0.32, "r²SCAN+rVV10": 0.44, "optB88-vdW": 0.31, "RPBE": 0.24}], "agreement": {"margin": 0.05, "all methods but RPBE": {"on_each_member's_sign": {"agree": 5, "disagree": 0, "too_close_to_tell": 2}, "on_each_pair's_order": {"agree": 12, "disagree": 2, "too_close_to_tell": 7}}, "all methods": {"on_each_member's_sign": {"agree": 4, "disagree": 0, "too_close_to_tell": 3}, "on_each_pair's_order": {"agree": 10, "disagree": 2, "too_close_to_tell": 9}}, "r²SCAN+rVV10 against rev-vdW-DF2": {"on_each_member's_sign": {"agree": 5, "disagree": 0, "too_close_to_tell": 2}, "on_each_pair's_order": {"agree": 12, "disagree": 2, "too_close_to_tell": 7}, "mean_difference": 0.0157, "mean_absolute_difference_as_percent_of_the_mean_size": 29.3, "mean_absolute_difference_in_changes_between_members_as_percent_of_their_mean_size": 62.4}, "optB88-vdW against rev-vdW-DF2": {"on_each_member's_sign": {"agree": 5, "disagree": 0, "too_close_to_tell": 2}, "on_each_pair's_order": {"agree": 14, "disagree": 0, "too_close_to_tell": 7}, "mean_difference": -0.0229, "mean_absolute_difference_as_percent_of_the_mean_size": 14.3, "mean_absolute_difference_in_changes_between_members_as_percent_of_their_mean_size": 23.6}, "RPBE against rev-vdW-DF2": {"on_each_member's_sign": {"agree": 4, "disagree": 0, "too_close_to_tell": 3}, "on_each_pair's_order": {"agree": 14, "disagree": 0, "too_close_to_tell": 7}, "mean_difference": -0.0743, "mean_absolute_difference_as_percent_of_the_mean_size": 37.1, "mean_absolute_difference_in_changes_between_members_as_percent_of_their_mean_size": 58.0}}}]}